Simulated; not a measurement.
{"film": "amorphous In–Zn oxide (In:Zn = 5:1)", "defect": "one H in an oxygen vacancy", "method": "Plane-wave PAW DFT in our DFT code, at the one k-point (¼, ¼, ¼) and at the film's own fixed lattice. r²SCAN found the structures, with the middle of a smooth cutoff at 330 eV in the searches and then at 540 eV. HSE06, DD-PBE0 and HISS are single points at those structures, at 510 eV. DD-PBE0 has 1/ε∞ = 0.244 of exact exchange, by the film's calculated ε∞, and HISS is a double range-separated hybrid. An even number of electrons was relaxed without spin, and then tested for a lower magnetic state in r²SCAN, but in the hybrids only at saddles with a narrow gap. \"HSE06, relaxed\" is no single point, but has each structure converged again in HSE06. At each charge DFT relaxed starting structures about the site, and for a full shell that stayed there a learned potential proposed more. The lowest form at the site was taken, which needn't be the lowest in the cell. Where hops were searched, it then settled, step by step, into any lower minimum that it reaches with its electrons kept, either over less than 0.2 eV or, if that minimum is no hop away, by a way no higher than its lowest hop. Values are for the settled form unless they say otherwise. Only forms with the H on metal were searched, and a hydroxyl beside trapped electrons may lie lower. Further electrons count as the defect's if a metal within 4.2 Å of the H has a good share of them, so their trap may be a new bond beside it. Some starts at −1 moved metals or an O by 1 to 3 Å to make room for one, and how fast such a form arises is unknown. The learned potential followed up only the first round of those starts, and only where that gave a new or lower form. A formation energy has the Fermi level at the conduction edge, counts O from ½O₂ and H from ½H₂ at rest, and has Kumagai and Oba's correction for a charge's images. A level (q/q′) is the Fermi level at which those charges tie. Levels are counted from the same method's conduction edge in the perfect cell, with its atoms at rest, so a negative one is in the gap and a positive one in the band. A hop moves an O or H by over 1.5 Å to another site, or changes what an H is bonded to. It keeps any trapped electrons at every minimum and saddle on its way, and in r²SCAN has a barrier back of at least 0.15 eV. Its barrier is r²SCAN's highest saddle over the start, with no zero-point energy or correction for images. Where it has several, those within 0.1 eV of that one were tested too, and some lower ones, as where its prefactor is large. Its rate adds the waiting time over any of them that lengthens the wait by a quarter or more in some method. An untested one may still be the slowest. A rate is along that one way, and counts no time in any minimum but the start. A hop's end may fall further. A single hop may be undone, so these aren't the activation energies of diffusion. Rates are from harmonic transition-state theory with quantum modes and no thermal expansion, times Skodje and Truhlar's tunnelling factor for a parabolic barrier. A prefactor is one saddle's rate divided by exp(−barrier/kT), so it includes the zero-point energy, which the barrier leaves out. Every method's rate has r²SCAN's prefactor, in which any other mode within 15 cm⁻¹ of zero counts as 15. A site that has no such form, as one that traps nothing, has no value. A hop is a site's lowest of its sort in r²SCAN, even where the defect would sooner ionise. A site has no value where none of that sort was converged, and may have none where its search suggests a lower one, so those that have one needn't be typical. Nor has it one in a method in which the hop is shallow, with a filled level at its start or a counted saddle over the conduction edge or within 0.3 eV of it. Two sites of a cell that give the same values, as where they lead to one form, count once. Each quantity is over the sites that have it in all the methods shown, and a method that lacks over a fifth of its sites isn't shown. Sites are grouped by the metals about the vacant site, the hydroxyl's O or the hydride, and for a level about the O that was taken out.", "film's_making": "The film is modelled by 7 cubic, periodic and stoichiometric cells of 174 atoms, with no surface and no hydrogen of their own. A learned potential cooled each from a melt, at 30 K/ps from 1,900 to 700 K, at no pressure. Most compositions were cooled more slowly, but those like this one then tend to crystallise. 1 more of this film's cells was dropped for beginning to crystallise. r²SCAN relaxed the cells to zero pressure, though a cube keeps a shear stress of about 1 GPa, and aged them: it put a vacancy (neutral, and +2) or a proton at each O, or a hydride beside each metal atom, relaxed, undid that and relaxed again, and kept any form that was over 0.04 eV lower with no O–O or metal–metal bond. A wider search can still find lower ones. A sputtered or ALD film isn't made so, and its structure may differ.", "known_errors": {"levels": "At 34 sites r²SCAN's search was repeated with twice the effort and another seed. Of their 60 forms, 49 kept their energy within 0.05 eV. Seven came out lower, by up to 0.4 eV (about 30% of r²SCAN's gap), and four higher, by up to 0.75. Forms in five compositions were relaxed again in cells eight times as large, in r²SCAN at the lower cutoff and with no new search. Some bare vacancies then gave their electrons to the band, and fell by 0.4 to 1.5 eV (30% of r²SCAN's gap or more), so the small cell can hold forms that a film wouldn't. They were all three neutral ones whose filled level lay within 0.3 eV of the conduction edge, three of 13 from there to 0.7, and seven of nine at +1 within 0.6, but none of 13 deeper forms. With electrons kept at the defect, 39 levels moved by 0.05 eV (root mean square; 4% of that gap), and 81 formation energies by 0.06, but 20 others, in which more than five atoms move over 0.5 Å, by 0.18 (15%). At the same structures, 16 r²SCAN levels differed in VASP by 0.04 eV, and 40 formation energies by 0.07 (root mean squares; 3 and 5% of the gap). From each method's conduction edge, 29 levels lay on average 0.57 eV higher in r²SCAN than in the RPA with G₀W₀'s edge, and 0.40 higher in HSE06 (19 and 14% of G₀W₀'s gap). DD-PBE0's and HISS's differed from the RPA's by 2 and 5% of it (root mean squares), though their gaps are 17% wider. Those tests were made before starts that rearrange the film were added at −1. With about twice the starts, that form's energy then stayed within 0.05 eV at 11 of 16 sites, fell at two, by up to 0.7 eV (about half of r²SCAN's gap), and rose at three, by up to 0.5. In cells eight times as large, 20 forms with two electrons trapped beside one H were relaxed again too. Five of the nine whose filled level lay over r²SCAN's conduction edge or within 0.3 eV of it gave them to the band, but none of 11 deeper ones. With their electrons kept, their levels moved by 0.05 eV (root mean square; 3% of r²SCAN's gap). ", "hops": "At 34 sites r²SCAN's search was repeated with twice the effort and another seed. Of their 50 lowest barriers, 37 stayed within 0.05 eV. The rest moved by a median of 24%, and three several-fold, mostly as the defect began in another form. At the full cutoff and with opposite finite differences, 12 hops' r²SCAN prefactors moved by 0.08 of a decade (root mean square; 20%), but the harmonic approximation itself wasn't tested. Converged again in cells eight times as large, in r²SCAN at the lower cutoff, 61 barriers moved by 0.10 eV (root mean square; 12% of their mean), and most where the defect rearranges the film widely. Nine more had saddles whose filled level lay over r²SCAN's conduction edge or within 0.3 eV of it, and at least four of those ionised. Even with their electrons kept at the defect, the nine fell by 25% on average (17% in HSE06 at those structures), and two by over 75%. At the same structures, 31 r²SCAN barriers differed in VASP by 0.05 eV (root mean square; 6%). Against the RPA at the same structures, 36 barriers of defects with H were on average 12% lower in r²SCAN, and 7 to 8% in HSE06 and DD-PBE0, while HISS's scattered by 12%. For 24 of bare vacancies, the root mean square difference was 5% in HSE06 and DD-PBE0, 10% in r²SCAN and 14% in HISS."}, "lab_check": {"levels": "We found no measured thermodynamic level or formation energy of this defect in an amorphous film, so those and their trends with composition are unchecked. In crystalline ZnO, r²SCAN makes H on an O site a shallow donor, as is observed. Five of hydrogen's harmonic wavenumbers in crystalline ZnO and In₂O₃ were 5.3% from measured ones in r²SCAN (root mean square, with the stretches' anharmonicity taken out), which just misses our bar of 5%. This defect's two were 8% low and 5% high. HSE06's gap of amorphous InGaZnO₄ is 21% under measured ones, and DD-PBE0's and HISS's are 8 to 9% over.", "hops": "We found no measured barrier or rate that is known to be this defect's, so these values are unchecked. Models of films' anneals and transistors' drift that were built on like calculations have missed their tests against measurements."}, "density_g/cm³": 6.63, "sites": "21 in 7 cells, each chosen at random, apart from its cell's others", "of_which_are_in_a_lower_form_of_their_cell,_to_which_the_defect_led,_and_needn't_be_typical": 2, "mean_gap_eV": {"r²SCAN": 0.85, "HSE06": 1.86, "DD-PBE0": 2.49, "HISS": 2.76, "HSE06, relaxed": 1.94}, "sites_that_trap_no_further_electrons_in_r²SCAN,_which_alone_searched_them": 1, "other_sites_by_their_stable_charge_at_the_conduction_edge,_before_any_hop": {"r²SCAN": {"+1": 20}, "HSE06": {"+1": 20}, "DD-PBE0": {"+1": 20}, "HISS": {"+1": 20}, "HSE06, relaxed": {"+1": 19}}, "sites_whose_lowest_way_out_found_in_r²SCAN_is_to_ionise,_by_charge": {"+1": 10}, "the level (+1/−1) from the conduction edge, in eV": {"sites": 19, "mean": {"r²SCAN": 1.23, "HSE06": 1.06, "DD-PBE0": 0.78, "HISS": 0.75, "HSE06, relaxed": 1.01}, "standard_deviation": {"r²SCAN": 0.21, "HSE06": 0.22, "DD-PBE0": 0.22, "HISS": 0.24, "HSE06, relaxed": 0.22}, "least": {"r²SCAN": 0.79, "HSE06": 0.62, "DD-PBE0": 0.34, "HISS": 0.26, "HSE06, relaxed": 0.58}, "most": {"r²SCAN": 1.6, "HSE06": 1.47, "DD-PBE0": 1.2, "HISS": 1.18, "HSE06, relaxed": 1.41}, "HSE06's_mean_by_the_metals": {"In3": "0.96 at 6 sites", "In3Zn": "1.15 at 3 sites", "In4": "0.98 at 5 sites"}, "note": "It leaves out the 1 at which r²SCAN traps nothing, which probably lowers it. At 1 of the film's sites the form at charge −1 lies over 1 eV above another trap that its search found, and such sites raise the mean. At 17 of those 19 sites it rests on a form that is shallow in r²SCAN, with a filled level over the conduction edge or within 0.3 eV of it, and half or more of such forms ionised in a larger cell."}, "the level (+1/−1) from the conduction edge once each charge has made the most downhill of its lowest few hops, if any, in eV": {"sites": 18, "mean": {"r²SCAN": 1.4, "HSE06": 1.25, "DD-PBE0": 0.97, "HISS": 0.88, "HSE06, relaxed": 1.2}, "standard_deviation": {"r²SCAN": 0.23, "HSE06": 0.24, "DD-PBE0": 0.24, "HISS": 0.26, "HSE06, relaxed": 0.23}, "least": {"r²SCAN": 0.96, "HSE06": 0.83, "DD-PBE0": 0.54, "HISS": 0.43, "HSE06, relaxed": 0.78}, "most": {"r²SCAN": 1.8, "HSE06": 1.72, "DD-PBE0": 1.44, "HISS": 1.41, "HSE06, relaxed": 1.68}, "HSE06's_mean_by_the_metals": {"In3": "1.19 at 6 sites", "In3Zn": "1.32 at 3 sites", "In4": "1.15 at 4 sites"}, "note": "It leaves out the 1 at which r²SCAN traps nothing, which probably lowers it. At 1 of the film's sites the form at charge −1 lies over 1 eV above another trap that its search found, and such sites raise the mean. At 17 of those 18 sites it rests on a form that is shallow in r²SCAN, with a filled level over the conduction edge or within 0.3 eV of it, and half or more of such forms ionised in a larger cell."}, "the formation energy at charge +1, in eV": {"sites": 21, "mean": {"r²SCAN": 2.45, "HSE06": 2.41, "DD-PBE0": 2.7, "HISS": 3.03, "HSE06, relaxed": 2.46}, "standard_deviation": {"r²SCAN": 0.3, "HSE06": 0.3, "DD-PBE0": 0.3, "HISS": 0.33, "HSE06, relaxed": 0.31}, "least": {"r²SCAN": 1.76, "HSE06": 1.77, "DD-PBE0": 2.05, "HISS": 2.37, "HSE06, relaxed": 1.79}, "most": {"r²SCAN": 2.83, "HSE06": 2.8, "DD-PBE0": 3.08, "HISS": 3.54, "HSE06, relaxed": 2.87}, "HSE06's_mean_by_the_metals": {"In3": "2.42 at 6 sites", "In3Zn": "2.65 at 3 sites", "In4": "2.54 at 6 sites"}}, "the formation energy at charge −1, in eV": {"sites": 19, "mean": {"r²SCAN": 4.93, "HSE06": 4.55, "DD-PBE0": 4.28, "HISS": 4.55, "HSE06, relaxed": 4.49}, "standard_deviation": {"r²SCAN": 0.53, "HSE06": 0.52, "DD-PBE0": 0.52, "HISS": 0.53, "HSE06, relaxed": 0.51}, "least": {"r²SCAN": 3.95, "HSE06": 3.6, "DD-PBE0": 3.32, "HISS": 3.55, "HSE06, relaxed": 3.55}, "most": {"r²SCAN": 5.99, "HSE06": 5.71, "DD-PBE0": 5.44, "HISS": 5.77, "HSE06, relaxed": 5.64}, "HSE06's_mean_by_the_metals": {"In3": "4.36 at 6 sites", "In3Zn": "4.96 at 3 sites", "In4": "4.48 at 5 sites"}, "note": "At 1 of the film's sites the form at charge −1 lies over 1 eV above another trap that its search found, and such sites raise the mean. At 17 of those 19 sites it rests on a form that is shallow in r²SCAN, with a filled level over the conduction edge or within 0.3 eV of it, and half or more of such forms ionised in a larger cell."}, "the trapped electrons' Kohn–Sham level, where it's the highest filled one, at charge −1, from the conduction edge, in eV": {"sites": 19, "mean": {"r²SCAN": 0.01, "HSE06": -0.48, "DD-PBE0": -1.08, "HISS": -0.96, "HSE06, relaxed": -0.63}, "standard_deviation": {"r²SCAN": 0.23, "HSE06": 0.29, "DD-PBE0": 0.3, "HISS": 0.35, "HSE06, relaxed": 0.23}, "least": {"r²SCAN": -0.43, "HSE06": -1.04, "DD-PBE0": -1.66, "HISS": -1.64, "HSE06, relaxed": -1.05}, "most": {"r²SCAN": 0.28, "HSE06": -0.12, "DD-PBE0": -0.7, "HISS": -0.49, "HSE06, relaxed": -0.26}, "HSE06's_mean_by_the_metals": {"In3": "-0.55 at 6 sites", "In3Zn": "-0.39 at 3 sites", "In4": "-0.33 at 5 sites"}, "note": "It leaves out any site whose level is buried in the valence band in one of these methods, and so may be too shallow. At 17 of those 19 sites it rests on a form that is shallow in r²SCAN, with a filled level over the conduction edge or within 0.3 eV of it, and half or more of such forms ionised in a larger cell."}, "the energy of filling the same site's vacancy from H₂, from charge +2 to +1, for each H and with electrons at the conduction edge, in eV": {"sites": 15, "mean": {"r²SCAN": 0.13, "HSE06": 0.01, "DD-PBE0": -0.28, "HISS": -0.45, "HSE06, relaxed": -0.02}, "standard_deviation": {"r²SCAN": 0.51, "HSE06": 0.5, "DD-PBE0": 0.5, "HISS": 0.5, "HSE06, relaxed": 0.51}, "least": {"r²SCAN": -0.66, "HSE06": -0.77, "DD-PBE0": -1.05, "HISS": -1.17, "HSE06, relaxed": -0.82}, "most": {"r²SCAN": 1.29, "HSE06": 1.04, "DD-PBE0": 0.76, "HISS": 0.5, "HSE06, relaxed": 1.02}, "HSE06's_mean_by_the_metals": {"In3": "-0.20 at 3 sites", "In3Zn": "0.00 at 3 sites", "In4": "0.40 at 3 sites"}}, "the energy of filling the same site's vacancy from H₂, from charge 0 to +1, for each H and with electrons at the conduction edge, in eV": {"sites": 14, "mean": {"r²SCAN": -1.01, "HSE06": -0.86, "DD-PBE0": -0.6, "HISS": -0.78, "HSE06, relaxed": -0.81}, "standard_deviation": {"r²SCAN": 0.58, "HSE06": 0.6, "DD-PBE0": 0.6, "HISS": 0.67, "HSE06, relaxed": 0.6}, "least": {"r²SCAN": -2.73, "HSE06": -2.67, "DD-PBE0": -2.4, "HISS": -2.77, "HSE06, relaxed": -2.62}, "most": {"r²SCAN": -0.25, "HSE06": -0.15, "DD-PBE0": 0.13, "HISS": 0.04, "HSE06, relaxed": -0.15}, "HSE06's_mean_by_the_metals": {"In3": "-0.59 at 4 sites", "In3Zn": "-0.85 at 3 sites"}}, "the barrier of the lowest hop found at charge +1 (from H on metal to a hydroxyl), in eV": {"sites": 15, "mean": {"r²SCAN": 1.08, "HSE06": 1.14, "DD-PBE0": 1.15, "HISS": 1.38, "HSE06, relaxed": 1.14}, "standard_deviation": {"r²SCAN": 0.34, "HSE06": 0.38, "DD-PBE0": 0.38, "HISS": 0.44, "HSE06, relaxed": 0.38}, "least": {"r²SCAN": 0.73, "HSE06": 0.77, "DD-PBE0": 0.77, "HISS": 0.95, "HSE06, relaxed": 0.74}, "most": {"r²SCAN": 1.99, "HSE06": 2.15, "DD-PBE0": 2.15, "HISS": 2.51, "HSE06, relaxed": 2.16}, "HSE06's_mean_by_the_metals": {"In3": "0.87 at 4 sites", "In3Zn": "1.04 at 3 sites", "In4": "1.16 at 5 sites"}, "note": "In r²SCAN the defect would probably ionise first at 7 of them."}, "log10 of the rate per second of the lowest hop found at charge +1 (from H on metal to a hydroxyl), at 100 °C": {"sites": 15, "mean": {"r²SCAN": -0.3, "HSE06": -1.1, "DD-PBE0": -1.2, "HISS": -4.3, "HSE06, relaxed": -1.1}, "standard_deviation": {"r²SCAN": 4.3, "HSE06": 4.8, "DD-PBE0": 4.8, "HISS": 5.5, "HSE06, relaxed": 4.8}}, "log10 of the rate per second of the lowest hop found at charge +1 (from H on metal to a hydroxyl), at 250 °C": {"sites": 15, "mean": {"r²SCAN": 3.6, "HSE06": 2.9, "DD-PBE0": 2.9, "HISS": 0.7, "HSE06, relaxed": 3.0}, "standard_deviation": {"r²SCAN": 3.0, "HSE06": 3.4, "DD-PBE0": 3.4, "HISS": 3.9, "HSE06, relaxed": 3.4}}, "log10 of the rate per second of the lowest hop found at charge +1 (from H on metal to a hydroxyl), at 400 °C": {"sites": 15, "mean": {"r²SCAN": 5.7, "HSE06": 5.3, "DD-PBE0": 5.2, "HISS": 3.5, "HSE06, relaxed": 5.3}, "standard_deviation": {"r²SCAN": 2.3, "HSE06": 2.6, "DD-PBE0": 2.6, "HISS": 3.0, "HSE06, relaxed": 2.6}}, "the barrier of the lowest hop found at charge +1 (H moves among the metals), in eV": {"sites": 10, "mean": {"r²SCAN": 1.53, "HSE06": 1.53, "DD-PBE0": 1.53, "HISS": 1.58, "HSE06, relaxed": 1.52}, "standard_deviation": {"r²SCAN": 0.6, "HSE06": 0.6, "DD-PBE0": 0.61, "HISS": 0.63, "HSE06, relaxed": 0.6}, "least": {"r²SCAN": 0.28, "HSE06": 0.3, "DD-PBE0": 0.3, "HISS": 0.39, "HSE06, relaxed": 0.3}, "most": {"r²SCAN": 2.33, "HSE06": 2.22, "DD-PBE0": 2.23, "HISS": 2.23, "HSE06, relaxed": 2.18}, "HSE06's_mean_by_the_metals": {"In3": "1.23 at 3 sites", "In4": "1.54 at 3 sites"}, "note": "In r²SCAN the defect would probably ionise first at 6 of them."}, "log10 of the rate per second of the lowest hop found at charge +1 (H moves among the metals), at 100 °C": {"sites": 10, "mean": {"r²SCAN": -7.8, "HSE06": -7.8, "DD-PBE0": -7.8, "HISS": -8.6, "HSE06, relaxed": -7.7}, "standard_deviation": {"r²SCAN": 8.3, "HSE06": 8.2, "DD-PBE0": 8.2, "HISS": 8.4, "HSE06, relaxed": 8.1}}, "log10 of the rate per second of the lowest hop found at charge +1 (H moves among the metals), at 250 °C": {"sites": 10, "mean": {"r²SCAN": -1.9, "HSE06": -1.9, "DD-PBE0": -1.9, "HISS": -2.5, "HSE06, relaxed": -1.8}, "standard_deviation": {"r²SCAN": 5.9, "HSE06": 5.9, "DD-PBE0": 5.9, "HISS": 6.0, "HSE06, relaxed": 5.8}}, "log10 of the rate per second of the lowest hop found at charge +1 (H moves among the metals), at 400 °C": {"sites": 10, "mean": {"r²SCAN": 1.4, "HSE06": 1.4, "DD-PBE0": 1.4, "HISS": 1.0, "HSE06, relaxed": 1.5}, "standard_deviation": {"r²SCAN": 4.6, "HSE06": 4.6, "DD-PBE0": 4.6, "HISS": 4.7, "HSE06, relaxed": 4.5}}}